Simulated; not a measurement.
{"formula": "Fe2IrPt8", "space_group": "C2/m", "property": "orbital make-up of the electronic states", "method": {"name": "r²SCAN, with Löwdin's projections of the states", "program": "our DFT code", "known_error": "In our tests on 61 crystals, our DFT code and VASP agreed within 0.05 eV on a centre and 1 point on a share nine times in ten, but another choice of orbitals often changes a share by 10 to 60% of itself, and typically moves a centre by 0.1 eV, or by 0.3 for an early metal's d and 0.7 for a metal's p."}, "notes": ["Our DFT code projects the states on free atoms' orbitals, made orthogonal by Löwdin's method, and our own script averages over energy, so counts and shares are approximate.", "A shell's centre is the mean energy of the middle 80% of its filled states, over all its element's atoms, and its marks are the means around their 10% and 90% points. Its count includes its share of the bonds, so a formally empty shell has one too.", "Energies are from the Fermi level, and states are counted down to −12 eV. A shell may have gaps between its marks, so its centre is a mean and needn't be a level. Weight in a distant band can pull a mark far out, and the centre too.", "Densities of states are of both spins, and are converged to about 5%, except beside narrow peaks and in dips. Those at the Fermi level are averaged over about 0.1 eV, so beside a steep edge they take in its tail.", "The rest of the states lies in shells that aren't named, such as most elements' outer s, or in no orbital, as between the atoms. Most metals' empty p shells aren't projected on, so their neighbours' counts and shares take in part of that weight.", "These states are calculated without spin–orbit coupling, which would split Ir 5d and Pt 5d.", "The remaining notes are on the crystal's structure and ground state.", "r²SCAN puts the magnetic metals Cr, Fe and Co too low in energy beside many of their compounds, so one that has been made can seem unstable, most of all where that element is among its competing phases.", "r²SCAN can give a metal moments that are too large, or that the real one lacks, and can choose the wrong order."], "values": {"filled_shells": {"Fe 3d": {"electrons_per_atom": 6.4, "centre_eV": -3.9, "lower_mark_eV": -6.0, "upper_mark_eV": -1.2}, "Ir 5d": {"electrons_per_atom": 8.0, "centre_eV": -2.94, "lower_mark_eV": -6.2, "upper_mark_eV": -0.4}, "Pt 5d": {"electrons_per_atom": 9.0, "centre_eV": -3.62, "lower_mark_eV": -6.3, "upper_mark_eV": -0.9}}, "states_at_the_fermi_level_per_eV_per_atom": 0.91, "mean_states_per_eV_per_atom_in_ranges_from_the_fermi_level": {"−1.5 to 0 eV": 1.05, "−0.3 to 0 eV": 0.99, "0 to 0.3 eV": 0.78, "0 to 1.5 eV": 0.83}, "shares_at_the_fermi_level_percent": {"Pt 5d": 63, "Ir 5d": 16, "Fe 3d": 12, "the rest": 9}, "states_at_the_fermi_level_per_eV_per_atom_of_its_element": {"Fe 3d": 0.59, "Ir 5d": 1.65, "Pt 5d": 0.78}}, "structure": {"cell": {"a": 14.014, "b": 3.903, "c": 6.189, "beta": 106.46}, "sites": [["Fe", "4i", 0.2759, 0, 0.3544], ["Ir", "2a", 0, 0, 0], ["Pt", "4i", 0.0977, 0, 0.4548], ["Pt", "4i", 0.1812, 0, 0.9142], ["Pt", "4i", 0.3559, 0, 0.7974], ["Pt", "4i", 0.4529, 0, 0.2693]], "relaxed_in": "r²SCAN", "starting_structure": "a calculated one from the Alexandria database"}, "ground_state": {"method": "r²SCAN", "program": "our DFT code", "energy_above_hull_meV_per_atom": 78, "magnetic_order": "ferromagnetic"}, "notes_on_the_results": {"notes": ["Within 1.5 eV of the Fermi level the density of states, per eV and atom and averaged over about 0.1 eV, is highest (1.16) at −0.70 eV. Within 1.5 eV of the Fermi level it is lowest (0.57) at the upper end of that range."]}, "run_times": {"this_property": ["Our DFT code, r²SCAN single point with density of states (11 atoms, 600 k-points, 3,564-point k-mesh for the density of states, spin-polarised): 2.5 min on 16 vCPUs (AMD EPYC)."]}}